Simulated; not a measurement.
{"fragment": "Cu(cyclo[CH2CH2CHCHCH2CHCHCH])", "formula": "CuC8H11", "face": "η₂-CuAl(001)", "about": "Part of a network of reactions for the thermal atomic layer deposition of CuAl on itself. The slab was cut from the crystal at rev-vdW-DF2's lattice (a = 12.064, b = 4.085, c = 6.914 Å), and is 11.3 Å thick, with its lowest 70% of atoms held and Al and Cu outermost. That cell is monoclinic, with β = 124.9°. In rev-vdW-DF2 it had the lowest surface energy of 43 endings of 6 low-index faces that aren't polar, each in its smallest cell, at chemical potentials midway between those of the film's equilibria with its two neighbouring solids. In rev-vdW-DF2's tests of this slab with Cl, CO and an adatom, a finer k-mesh than the energies' moved an energy of adsorption by up to 0.02 eV (1.6%), a wider cell (where the site was the same) by 0.01 eV (1.1%), and more held layers by 0.05 eV (3.6%), where the percentages are of those energies' mean size. The film is taken to be this form of the crystal, though it may grow in another, or be amorphous.", "method": "Plane-wave PAW DFT. rev-vdW-DF2 made the structures and vibrations, from starts that learned potentials proposed, and r²SCAN+rVV10, optB88-vdW and RPBE are single points on those structures. optB88-vdW is close kin to rev-vdW-DF2, so their agreement shows little, and RPBE has no dispersion, so it binds large fragments too weakly. A star marks what is adsorbed. Each fragment is alone in its cell on a clean face, where a film that grows is crowded and rough. Energies are electronic, with no zero-point energy unless they say so. The slab is Al60Cu55, with its lowest 80 atoms held, in a cell of 1.23 nm² by 30 Å, with a dipole correction. Its k-mesh is 2×2 shifted for structures and 3×3 shifted for energies, which are extrapolated from a Gaussian smearing of 0.2 eV. Each energy had a search for lower electronic states. rev-vdW-DF2's also tested for a magnet, and the other methods have spin only where it found one. Free molecules and solids were relaxed in rev-vdW-DF2 too, in cells and meshes of their own, and each method has one cutoff for them and the slab. Atoms count as bonded within 1.22 times the sum of their covalent radii plus 0.1 Å, and hollows of different stacking aren't told apart. Wavenumbers are with the slab held still, so by the reduced mass the stretch of a bond to one of its atoms is too low, by up to about half where that atom is much the lighter.", "search": "The learned potential PET-MAD relaxed 112 starts, which were made by docking it at random sites. It then tried 96 changes to the lowest. Another learned potential relaxed 144 more starts. DFT relaxed 5 of the proposed structures. Its state came from none of those searches' starts, but from a second search or a saddle's descent.", "known_errors": ["Against 9 binding energies of H, O and small molecules on Ru, Rh and Ir, derived from measurements, the mean absolute error was 0.33 eV (29% of the mean size) in rev-vdW-DF2, 0.49 (43%) in r²SCAN+rVV10, 0.33 (29%) in optB88-vdW and 0.29 (25%) in RPBE. In rev-vdW-DF2, all of them were too strong. RPBE's error is mostly that of NH₃ and two alkanes, which it binds too weakly or not at all. In rev-vdW-DF2, 7 differences between them of over 0.2 eV (0.61 on average) were 25% off, and 100% had the right sign. So rev-vdW-DF2 missed our pass mark (0.2 eV and 25%, with differences under 50% off and 85% right in sign). Trends between faces are barely tested. No measured case had a halogen, a precursor or a large ligand, or was on Mo or a compound.", "In all 26 whole reactions that were checked against tabulated enthalpies (of metal halides, carbonyls and RuO₄), all four methods put the way from the gaseous precursor to the film too far uphill, by a mean 1.6 to 1.9 eV a molecule (47% to 57% of the mean size). Their spread doesn't show this error, and how it's shared among the steps is unknown.", "A random 75 early fragments were searched again, about three times as hard and from another seed. In rev-vdW-DF2 that found a state over 0.1 eV lower (3% of a mean formation energy) in 6 of them, by at most 0.8 eV. The larger ones among them had had about 50 to 65 starts on PET-MAD, where later ones have 112."], "first_starts_that_became_something_else_on_PET-MAD": {"Cu([CH]1[CH2][CH][CH]2[CH2][CH2][CH][CH]12)*": 1}, "formation_energy_eV": {"reaction": "Cu(solid) + 8 CH4(g) → Cu(cyclo[CH2CH2CHCHCH2CHCHCH])* + 10.5 H2(g)", "rev-vdW-DF2": 7.69, "r²SCAN+rVV10": 8.78, "optB88-vdW": 7.51, "RPBE": 10.11, "range": "2.60 eV, 31% of their mean size (1.27 eV without RPBE)", "signs": "agree"}, "in_rev-vdW-DF2": {"bonded": "Cu to 3 Al and 2 Cu; C to 1 Al (×3)", "bonds_to_the_slab_Å": {"Cu1–Cu(s)": [2.42, 2.56], "Cu1–Al(s)": [2.5, 2.55, 2.92], "C4–Al(s)": [2.13], "C9–Al(s)": [2.08], "C11–Al(s)": [2.08]}, "own_bonds_Å": {"Cu1–C2": 2.11, "C2–C4": 1.46, "C4–C6": 1.54, "C6–C9": 1.56, "C9–C11": 1.53, "C11–C13": 1.54, "C13–C16": 1.53, "Cu1–C19": 2.13, "C2–C19": 1.39, "C16–C19": 1.52}, "bader_charge_e": -1.97, "bader_charges_e": {"Cu1": -0.15, "C2": -0.12, "C4": -0.49, "C6": 0.04, "C9": -0.56, "C11": -0.56, "C13": 0.05, "C16": 0.06, "C19": -0.12}, "work_function_eV": {"clean": 4.09, "with_it": 3.84}, "d_band_centre_of_the_bonded_atoms_when_clean_eV": -3.59, "largest_move_of_a_slab_atom_Å": 0.64, "poses_and_their_eV_above_it_on_the_structures_mesh": [["Cu to 3 Al and 2 Cu; C to 1 Al (×3)", 0.0], ["Cu to 3 Al and 2 Cu; C to 1 Al", 0.15], ["Cu to 3 Al and 2 Cu; C to 1 Al", 0.19], ["Cu to 3 Al and 2 Cu; C to 1 Al", 0.21], ["Cu to 2 Al and 2 Cu; C to 1 Al (×2)", 0.3]], "structure_Å": "Cu1 0.00 0.00 1.43; C2 0.60 1.43 2.87; H3 -0.21 2.16 2.76; C4 1.87 1.88 2.29; H5 1.93 2.97 2.43; C6 3.24 1.27 2.69; H7 3.28 1.25 3.80; H8 3.99 2.04 2.41; C9 3.74 -0.10 2.16; H10 4.55 -0.41 2.86; C11 2.73 -1.25 2.09; H12 3.33 -2.14 1.80; C13 2.00 -1.72 3.35; H14 2.73 -2.20 4.02; H15 1.29 -2.52 3.06; C16 1.25 -0.69 4.20; H17 0.70 -1.24 4.98; H18 1.99 -0.08 4.74; C19 0.27 0.25 3.53; H20 -0.77 0.19 3.89; Cu(s) 0.31 0.23 -1.10; Al(s) 1.54 2.15 0.21; Cu(s) -0.87 -1.71 -0.05; Al(s) 1.76 -1.43 0.26; Al(s) -1.97 0.55 0.01; Al(s) 4.73 0.10 0.34"}, "run_times": ["a search for a fragment's poses with the learned potential PET-MAD (135 atoms): 1,720 s on 16 vCPUs (Intel Xeon).", "relaxations with a learned potential, and not DFT (135 atoms): 30 s on one shared H100.", "rev-vdW-DF2 relaxation of a slab, 6 runs (115 to 135 atoms): 109 to 1,269 s each on 16 vCPUs (AMD EPYC, Intel Xeon).", "rev-vdW-DF2 single point on a slab, with a search for lower electronic states, 3 runs (115 to 135 atoms): 36 to 521 s each on 16 vCPUs (AMD EPYC).", "r²SCAN+rVV10 single point on a slab, with a search for lower electronic states, 2 runs (115 to 135 atoms): 228 to 251 s each on 16 vCPUs (AMD EPYC).", "optB88-vdW single point on a slab, with a search for lower electronic states, 2 runs (115 to 135 atoms): 105 to 135 s each on 16 vCPUs (AMD EPYC, Intel Xeon).", "RPBE single point on a slab, with a search for lower electronic states, 2 runs (115 to 135 atoms): 85 to 105 s each on 16 vCPUs (AMD EPYC, Intel Xeon).", "rev-vdW-DF2 force constants of an adsorbate by finite differences in the DFT code, 4 runs (135 atoms): 676 to 950 s each on 16 vCPUs (AMD EPYC)."]}